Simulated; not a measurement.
{"material": "P6₃/mmc Ta₂GaC(0001) on Fm-3m NiSi₂(110)", "family": "joints between two conductors", "design": {"substrate": "NiSi2", "film": "Ta2GaC", "fit": 1}, "method": "One abrupt interface between two stoichiometric slabs in vacuum, at 0 K, with the film strained to the substrate. Indices are on the axes of each space group's standard setting. Each crystal was relaxed beforehand in r²SCAN+rVV10 in VASP. The learned potential PET-MAD ranked its faces and endings, and with D3 chose the arrangement, and but for magnetic metals and some other magnets set the film's thinning and inner displacements and each slab's far face, which DFT holds as they are. r²SCAN+rVV10 in our DFT code (PAW, 480 eV, dipole correction) relaxed up to 6 Å on each side of the interface, and the same atoms of each slab alone, for up to three pairs of endings. The values are those of the pair with the highest work of separation less the cost of its two cuts, which is the potential's less what the bare slabs gain in DFT.", "check_against_measurements": {"summary": "The works were compared with published values for 30 pairs. The 6 pairs of solid elements, whose values rest on estimated surface energies, were 0.27 J/m² off (root mean square), but the 24 of a metal on a carbide, nitride or boride, mostly measured as liquid drops and then raised by 28% (the median by which the solid metals' calculated surface energies exceed their liquids' measured surface tensions), were 1.3 J/m² too high on average, and their differences hardly beat predicting none (1.15 against 1.26 J/m²). The work functions of 41 faces, nearly all of elements, were 0.31 eV off, and 0.11 eV too low on average. Works between other compounds, and the distance, are unchecked. About a fifth of the library was added after this comparison: most of its magnets, ordered alloys and semimetals, every crystal of over 24 atoms, and those with Pr, Nd or a noble gas.", "properties": {"work of separation": {"bar": "missed, with an error in a change of 1.18 J/m², against a bar of 0.45 and 1.44 for predicting no change", "least_change_taken_as_resolved": "1.45 J/m²"}, "contact potential": {"bar": "missed, with an error in a change of 0.41 eV, against a bar of 0.30 and 0.82 for predicting no change", "least_change_taken_as_resolved": "0.45 eV"}}}, "warnings": ["Nothing tests how far the two crystals would react in time, or whether this interface could be grown. Other faces, endings or oxygen contents can give very different values."], "substrate": {"formula": "NiSi2", "space_group": "Fm-3m", "lattice_lengths_A": [5.375, 5.375, 5.375], "face": "(110)", "cells_in_the_ending": 1, "outer_planes_before_relaxing": "NiSi₂, NiSi₂ at 1.9 Å", "on_the_relaxed_bare_face": "each element's outermost atom lies at a depth of 0.0 Å for Si and 0.1 Å for Ni", "bare_work_function_eV": 4.7}, "film": {"formula": "Ta2GaC", "space_group": "P6_3/mmc", "lattice_lengths_A": [3.097, 3.097, 13.534], "face": "(0001)", "cells_in_the_ending": 1, "outer_planes_before_relaxing": "Ta, C at 1.2 Å, Ta at 2.5 Å", "on_the_relaxed_bare_face": "each element's outermost atom lies at a depth of 0.0 Å for Ta, 1.2 Å for C and 4.6 Å for Ga", "note": "The lattice lengths are the unstrained crystal's, and the bare levels the strained film's.", "bare_work_function_eV": 5.1}, "fit": "10 cells of Ta₂GaC(0001) on 4 of NiSi₂(110), with [1-100] along [001], in 81.7 Å² and 164 atoms; the film is strained by +0.2% and −1.8% in the plane and +0.8% along its normal", "values": {"work_of_separation_J_per_m2": 4.38, "shortest_distance_across_A": 2.52, "contact_potential_eV": 0.41}, "standard_errors": {}, "definitions": {"work_of_separation_J_per_m2": "The energy to part the interface into two relaxed slabs, with the film still strained.", "shortest_distance_across_A": "The shortest distance between an atom of the substrate and one of the film.", "contact_potential_eV": "The film's work function less the substrate's, on the bare faces that join."}, "search": ["the learned potential PET-MAD, with D3's dispersion, relaxed 32 placings of 2 pairs of endings, and has a work of separation of 4.53 J/m² for this one", "NiSi₂ ends, before relaxing and in one cell of its face, in NiSi₂, NiSi₂ at 1.9 Å", "Ta₂GaC ends, before relaxing and in one cell of its face, in Ta, C at 1.2 Å, Ta at 2.5 Å"], "other_endings": [], "bonding": "shortest distance across 2.52 Å (Ta–Ni, the film's atom first); contacts within 1.17 times their covalent radii and 0.7 Å of both atoms' shortest: Ta–Ni 9.8 per nm² at 2.52–3.33 Å, Ta–Si 29.4 per nm² at 2.60–3.10 Å", "structure": {"cell_A": [[0.0, 5.375, 0.0], [-15.201, 0.0, 0.0], [0.0, 0.0, 38.4]], "symbols": "Ni Si Si Ni Si Si Ni Si Si Ni Si Si Ni Si Si Ni Si Si Ni Si Si Ni Si Si Ni Si Si Ni Si Si Ni Si Si Ni Si Si Ni Si Si Ni Si Si Ni Si Si Ni Si Si Ni Si Si Ni Si Si Ni Si Si Ni Si Si Ni Si Si Ni Si Si Ni Si Si Ni Si Si Ni Si Si Ni Si Si Ni Si Si Ni Si Si Ga Ta C Ta Ga Ta C Ta Ga Ta C Ta Ga Ta C Ta Ga Ta C Ta Ga Ta C Ta Ga Ta C Ta Ga Ta C Ta Ga Ta C Ta Ga Ta C Ta Ga Ta C Ta Ga Ta C Ta Ga Ta C Ta Ga Ta C Ta Ga Ta C Ta Ga Ta C Ta Ga Ta C Ta Ga Ta C Ta Ga Ta C Ta Ga Ta C Ta", "substrate_atoms": 84, "positions_from_the_learned_potential_A": [[-11.4, 0.0, 6.75], [-9.5, 1.43, 6.65], [-9.5, 3.95, 6.64], [-9.5, 2.69, 8.69], [-11.4, 4.03, 8.54], [-11.4, 1.35, 8.54], [-11.4, 0.0, 10.49], [-9.5, 1.33, 10.49], [-9.5, 4.05, 10.49], [-9.5, 2.69, 12.37], [-11.4, 4.03, 12.37], [-11.4, 1.34, 12.37], [-11.4, 5.37, 14.22], [-9.49, 1.34, 14.28], [-9.49, 4.02, 14.28], [-9.43, 2.67, 16.19], [-11.4, 3.94, 16.07], [-11.4, 1.41, 16.07], [-11.41, 5.36, 17.7], [-9.58, 1.32, 18.2], [-9.51, 4.08, 18.16], [-7.6, 0.0, 6.75], [-5.7, 1.43, 6.65], [-5.7, 3.95, 6.64], [-5.7, 2.69, 8.69], [-7.6, 4.03, 8.54], [-7.6, 1.35, 8.54], [-7.6, 0.0, 10.49], [-5.7, 1.33, 10.49], [-5.7, 4.05, 10.49], [-5.7, 2.69, 12.37], [-7.6, 4.03, 12.37], [-7.6, 1.34, 12.37], [-7.6, 5.37, 14.26], [-5.7, 1.34, 14.25], [-5.7, 4.04, 14.25], [-5.66, 2.69, 16.11], [-7.57, 4.03, 16.18], [-7.57, 1.33, 16.19], [-7.47, 5.35, 18.03], [-5.68, 1.49, 18.06], [-5.62, 3.93, 18.08], [-3.8, 0.0, 6.75], [-1.9, 1.43, 6.65], [-1.9, 3.95, 6.64], [-1.9, 2.69, 8.69], [-3.8, 4.03, 8.54], [-3.8, 1.35, 8.54], [-3.8, 0.0, 10.49], [-1.9, 1.33, 10.49], [-1.9, 4.05, 10.49], [-1.9, 2.69, 12.37], [-3.8, 4.03, 12.37], [-3.8, 1.34, 12.37], [-3.8, 0.01, 14.24], [-1.9, 1.34, 14.25], [-1.9, 4.04, 14.25], [-1.95, 2.69, 16.11], [-3.8, 4.07, 16.14], [-3.8, 1.32, 16.15], [-3.81, 0.01, 18.04], [-1.92, 1.49, 18.06], [-1.99, 3.93, 18.08], [-15.2, 0.0, 6.75], [-13.3, 1.43, 6.65], [-13.3, 3.95, 6.64], [-13.3, 2.69, 8.69], [-15.2, 4.03, 8.54], [-15.2, 1.35, 8.54], [-0.0, 0.0, 10.49], [-13.3, 1.33, 10.49], [-13.3, 4.05, 10.49], [-13.3, 2.69, 12.37], [-15.2, 4.03, 12.37], [0.0, 1.34, 12.37], [-0.01, 5.37, 14.26], [-13.31, 1.34, 14.28], [-13.32, 4.02, 14.28], [-13.37, 2.67, 16.19], [-0.03, 4.03, 16.18], [-0.04, 1.33, 16.19], [-0.14, 5.34, 18.02], [-13.23, 1.32, 18.2], [-13.3, 4.08, 18.16], [-14.46, 3.69, 31.76], [-0.77, 2.8, 29.62], [-14.46, 1.9, 28.37], [-14.46, 3.69, 27.1], [-0.78, 2.76, 24.93], [-14.48, 3.68, 22.8], [-14.47, 1.91, 21.55], [-0.78, 2.82, 20.2], [-2.29, 3.69, 31.76], [-3.81, 2.8, 29.62], [-2.29, 1.9, 28.37], [-2.3, 3.69, 27.1], [-3.82, 2.76, 24.93], [-2.31, 3.7, 22.74], [-2.3, 1.95, 21.45], [-3.81, 2.86, 20.11], [-0.77, 1.01, 31.76], [-2.29, 0.11, 29.62], [-0.77, 4.58, 28.37], [-0.78, 1.0, 27.1], [-2.3, 0.08, 24.93], [-0.8, 1.01, 22.76], [-0.76, 4.57, 21.51], [-2.23, 0.13, 20.24], [-5.33, 3.69, 31.76], [-6.86, 2.8, 29.62], [-5.33, 1.9, 28.37], [-5.34, 3.69, 27.1], [-6.86, 2.76, 24.93], [-5.31, 3.7, 22.74], [-5.32, 1.95, 21.45], [-6.84, 2.82, 20.2], [-3.81, 1.01, 31.76], [-5.34, 0.11, 29.62], [-3.81, 4.58, 28.37], [-3.82, 1.0, 27.1], [-5.34, 0.08, 24.93], [-3.81, 1.02, 22.7], [-3.81, 4.59, 21.43], [-5.39, 0.13, 20.24], [-8.37, 3.69, 31.76], [-9.9, 2.8, 29.62], [-8.37, 1.9, 28.37], [-8.38, 3.69, 27.1], [-9.9, 2.76, 24.93], [-8.35, 3.68, 22.8], [-8.35, 1.92, 21.55], [-9.88, 2.78, 20.36], [-6.85, 1.01, 31.76], [-8.38, 0.11, 29.62], [-6.85, 4.58, 28.37], [-6.86, 1.0, 27.1], [-8.38, 0.08, 24.93], [-6.83, 1.01, 22.76], [-6.86, 4.57, 21.51], [-8.43, 0.12, 20.37], [-11.42, 3.69, 31.76], [-12.94, 2.8, 29.62], [-11.42, 1.9, 28.37], [-11.42, 3.69, 27.1], [-12.94, 2.76, 24.93], [-11.41, 3.68, 22.8], [-11.41, 1.87, 21.54], [-12.95, 2.78, 20.36], [-9.9, 1.01, 31.76], [-11.42, 0.11, 29.62], [-9.9, 4.58, 28.37], [-9.9, 1.0, 27.1], [-11.42, 0.08, 24.93], [-9.9, 1.0, 22.8], [-9.91, 4.58, 21.58], [-11.41, 0.1, 20.19], [-12.94, 1.01, 31.76], [-14.46, 0.11, 29.62], [-12.94, 4.58, 28.37], [-12.94, 1.0, 27.1], [-14.46, 0.08, 24.93], [-12.92, 1.0, 22.8], [-12.91, 4.58, 21.59], [-14.39, 0.11, 20.37]], "relaxed_positions_A": [[-11.4, 0.0, 6.75], [-9.5, 1.43, 6.65], [-9.5, 3.95, 6.64], [-9.5, 2.69, 8.69], [-11.4, 4.03, 8.54], [-11.4, 1.35, 8.54], [-11.4, 0.0, 10.49], [-9.5, 1.33, 10.49], [-9.5, 4.05, 10.49], [-9.5, 2.69, 12.37], [-11.4, 4.03, 12.37], [-11.4, 1.34, 12.37], [-11.4, 5.39, 14.21], [-9.48, 1.37, 14.31], [-9.49, 4.03, 14.3], [-9.45, 2.72, 16.23], [-11.4, 4.02, 16.1], [-11.4, 1.41, 16.08], [-11.41, 5.42, 17.77], [-9.52, 1.31, 18.23], [-9.53, 4.08, 18.24], [-7.6, 0.0, 6.75], [-5.7, 1.43, 6.65], [-5.7, 3.95, 6.64], [-5.7, 2.69, 8.69], [-7.6, 4.03, 8.54], [-7.6, 1.35, 8.54], [-7.6, 0.0, 10.49], [-5.7, 1.33, 10.49], [-5.7, 4.05, 10.49], [-5.7, 2.69, 12.37], [-7.6, 4.03, 12.37], [-7.6, 1.34, 12.37], [-7.6, 5.39, 14.26], [-5.7, 1.36, 14.28], [-5.7, 4.04, 14.27], [-5.66, 2.72, 16.13], [-7.57, 4.08, 16.23], [-7.57, 1.36, 16.21], [-7.46, 5.44, 18.07], [-5.63, 1.49, 18.12], [-5.65, 3.89, 18.15], [-3.8, 0.0, 6.75], [-1.9, 1.43, 6.65], [-1.9, 3.95, 6.64], [-1.9, 2.69, 8.69], [-3.8, 4.03, 8.54], [-3.8, 1.35, 8.54], [-3.8, 0.0, 10.49], [-1.9, 1.33, 10.49], [-1.9, 4.05, 10.49], [-1.9, 2.69, 12.37], [-3.8, 4.03, 12.37], [-3.8, 1.34, 12.37], [-3.8, 0.02, 14.23], [-1.9, 1.36, 14.28], [-1.91, 4.04, 14.27], [-1.95, 2.72, 16.13], [-3.8, 4.1, 16.17], [-3.8, 1.33, 16.17], [-3.81, 0.02, 18.07], [-1.99, 1.49, 18.12], [-1.96, 3.89, 18.15], [-15.2, 0.0, 6.75], [-13.3, 1.43, 6.65], [-13.3, 3.95, 6.64], [-13.3, 2.69, 8.69], [-15.2, 4.03, 8.54], [-15.2, 1.35, 8.54], [-0.0, 0.0, 10.49], [-13.3, 1.33, 10.49], [-13.3, 4.05, 10.49], [-13.3, 2.69, 12.37], [-15.2, 4.03, 12.37], [0.0, 1.34, 12.37], [-0.01, 5.39, 14.26], [-13.32, 1.37, 14.31], [-13.32, 4.03, 14.3], [-13.36, 2.72, 16.23], [-0.04, 4.08, 16.24], [-0.04, 1.36, 16.21], [-0.16, 5.44, 18.07], [-13.29, 1.3, 18.24], [-13.28, 4.08, 18.24], [-14.45, 3.54, 31.83], [-0.77, 2.64, 29.69], [-14.45, 1.74, 28.44], [-14.45, 3.53, 27.17], [-0.77, 2.61, 25.0], [-14.47, 3.52, 22.86], [-14.46, 1.74, 21.61], [-0.79, 2.62, 20.28], [-2.29, 3.54, 31.83], [-3.81, 2.64, 29.69], [-2.29, 1.74, 28.44], [-2.29, 3.53, 27.17], [-3.81, 2.61, 25.0], [-2.3, 3.52, 22.79], [-2.29, 1.76, 21.54], [-3.81, 2.61, 20.18], [-0.77, 0.85, 31.83], [-2.29, -0.04, 29.69], [-0.77, 4.43, 28.44], [-0.77, 0.84, 27.17], [-2.29, -0.08, 25.0], [-0.79, 0.84, 22.82], [-0.77, 4.4, 21.57], [-2.26, -0.06, 20.31], [-5.33, 3.54, 31.83], [-6.85, 2.64, 29.69], [-5.33, 1.74, 28.44], [-5.33, 3.53, 27.17], [-6.85, 2.61, 25.0], [-5.31, 3.52, 22.79], [-5.32, 1.76, 21.54], [-6.82, 2.62, 20.28], [-3.81, 0.85, 31.83], [-5.33, -0.04, 29.69], [-3.81, 4.43, 28.44], [-3.81, 0.84, 27.17], [-5.33, -0.08, 25.0], [-3.81, 0.83, 22.77], [-3.81, 4.39, 21.49], [-5.36, -0.06, 20.31], [-8.37, 3.54, 31.83], [-9.89, 2.64, 29.69], [-8.37, 1.74, 28.44], [-8.37, 3.53, 27.17], [-9.89, 2.61, 25.0], [-8.35, 3.52, 22.86], [-8.36, 1.74, 21.61], [-9.87, 2.66, 20.43], [-6.85, 0.85, 31.83], [-8.37, -0.04, 29.69], [-6.85, 4.43, 28.44], [-6.85, 0.84, 27.17], [-8.37, -0.08, 25.0], [-6.83, 0.84, 22.82], [-6.85, 4.4, 21.56], [-8.42, -0.06, 20.44], [-11.41, 3.54, 31.83], [-12.93, 2.64, 29.69], [-11.41, 1.74, 28.44], [-11.41, 3.53, 27.17], [-12.93, 2.61, 25.0], [-11.41, 3.53, 22.86], [-11.41, 1.72, 21.6], [-12.95, 2.66, 20.43], [-9.89, 0.85, 31.83], [-11.41, -0.04, 29.69], [-9.89, 4.43, 28.44], [-9.89, 0.84, 27.17], [-11.41, -0.08, 25.0], [-9.9, 0.85, 22.87], [-9.9, 4.44, 21.66], [-11.41, -0.06, 20.28], [-12.93, 0.85, 31.83], [-14.45, -0.04, 29.69], [-12.93, 4.43, 28.44], [-12.93, 0.84, 27.17], [-14.45, -0.08, 25.0], [-12.92, 0.85, 22.87], [-12.91, 4.44, 21.66], [-14.4, -0.06, 20.44]], "largest_force_eV_per_A": 0.062}, "run_times": ["structure search with the learned potential PET-MAD and D3 (164 atoms): 175 s on 16 vCPUs (Intel Xeon).", "r²SCAN+rVV10 relaxation of a slab in our DFT code, 3 runs (80 to 164 atoms): 112 to 607 s each on 16 vCPUs (Intel Xeon).", "r²SCAN+rVV10 single point of a slab in our DFT code, 3 runs (80 to 164 atoms): 63 to 387 s each on 16 vCPUs (Intel Xeon)."]}